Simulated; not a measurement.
{"formula": "Ac6NpO12", "space_group": "R-3", "property": "Bader charges", "method": {"name": "r²SCAN+U (U = 1 eV on Np), with Bader's analysis of the density", "program": "our DFT code", "known_error": "In our tests on over 100 crystals, our DFT code's and VASP's mean charges of an element differed by 0.01 e in the median, and by about 0.3 e at most, in perchlorates, where our DFT code's match a calculation with all the electrons."}, "notes": ["Sites are numbered by element in the order of the structure's list, and are given only where an element's atoms differ by 0.05 e or more.", "A Bader charge is not an oxidation state: in a salt it's usually smaller, and in an alloy it also counts how the atoms share the space.", "Our own script averages the atoms' charges, and gives any maximum of the density on a bond between two like atoms of a non-metal or metalloid to those atoms.", "The values leave out spin–orbit coupling.", "The remaining notes are on the crystal's structure and ground state.", "The ground state's moments on neptunium are the spins alone, without the orbital moments that spin–orbit coupling brings. The real moments on neptunium, and their order, may be quite different, or they may vanish.", "With spin–orbit coupling a gap in r²SCAN+U is usually too narrow, so it needn't be nearer the real one than the gap without.", "r²SCAN+U can choose the wrong magnetic order, or give one to a crystal that really has none."], "caution": "The crystal's structure or ground state is in some doubt; see the notes after the results.", "values": {"mean_charges_e": {"Ac": 2.26, "Np": 2.79, "O": -1.36}, "charges_of_unlike_sites_e": {"O1": -1.46, "O2": -1.26}, "mean_basin_volumes_Å3": {"Ac": 22.6, "Np": 14.7, "O": 16.4}}, "structure": {"cell": {"a": 10.789, "c": 10.318}, "sites": [["Ac", "18f", 0.046, 0.2536, 0.6488], ["Np", "3a", 0, 0, 0], ["O", "18f", 0.0379, 0.2273, 0.4046], ["O", "18f", 0.0408, 0.183, 0.8953]], "relaxed_in": "r²SCAN+U (U = 1 eV on Np)", "starting_structure": "a calculated one from the Alexandria database"}, "ground_state": {"method": "r²SCAN+U", "program": "our DFT code", "energy_above_hull_meV_per_atom": 0, "magnetic_order": "ferromagnetic", "kind_of_order_is_decided_in_this_method": false}, "notes_on_the_results": {"notes": ["The remaining notes are on the crystal's structure and ground state.", "The magnetic order is undecided, since the lowest states are too close to rank with confidence. The spins lie 7.1 Å or more apart and hardly couple, so they would be paramagnetic at all but the lowest temperatures."]}, "run_times": {"this_property": ["Our DFT code, r²SCAN+U single point with Bader charges (19 atoms, 128 k-points, spin-polarised): 54 s on 16 vCPUs (Intel Xeon)."]}}